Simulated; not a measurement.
{"formula": "CsAuBr3", "space_group": "I4/mmm", "property": "effective masses", "method": {"name": "r²SCAN+rVV10 without spin–orbit coupling or phonons, as the bare bands' conductivity masses, averaged over each edge's carriers at 300 K", "program": "The DFT code and BoltzTraP2 26.3.1", "known_error": "We have no test on the edges of a gap that may lie between d levels, whose masses depend strongly on the functional."}, "notes": ["A carrier's mass is the harmonic mean over directions.", "The distance to the next band is the least at one k-point, among the states within 0.1 eV of the edge.", "Values are capped at 50 mₑ. A heavier mass is only rough, and the interpolation's noise can make it far too light.", "Coordinates of k are in the reciprocal axes of the conventional cell."], "caution": "Some of these results are doubtful; see the notes after them.", "structure": {"cell": {"a": 7.677, "c": 11.26}, "sites": [["Cs", "4d", 0, 0.5, 0.25], ["Au", "2a", 0, 0, 0], ["Au", "2b", 0, 0, 0.5], ["Br", "4e", 0, 0, 0.2174], ["Br", "8h", 0.2704, 0.2704, 0]], "relaxed_in": "r²SCAN+rVV10", "starting_structure": "a calculated one from the Materials Project"}, "values": {"electron_mass_mₑ": 0.18, "electron_masses_by_direction_mₑ": {"in the ab plane": 0.12, "along c": "over 50"}, "electron_density_of_states_mass_mₑ": 1.4, "effective_density_of_conduction_states_at_300_K_per_cm3": 4.1e+19, "conduction_bottom_at": "near k = (0.49, 0, 0.08)", "distance_to_the_next_conduction_band_eV": 2.53, "hole_mass_mₑ": 0.17, "hole_masses_by_direction_mₑ": {"in the ab plane": 0.12, "along c": 1.0}, "hole_density_of_states_mass_mₑ": 0.71, "effective_density_of_valence_states_at_300_K_per_cm3": 1.5e+19, "valence_top_at": "near k = (0.4, 0, 0)", "distance_to_the_next_valence_band_eV": 0.85}, "ground_state": {"method": "r²SCAN+rVV10", "program": "dft", "energy_above_hull_meV_per_atom": 0, "magnetic_order": "none"}, "notes_on_the_results": {"notes": ["Electrons, whose edge lies at a point near k = (0.49, 0, 0.08): 0.12 mₑ in the ab plane and 230 along c, with a harmonic mean of 0.18. Their density-of-states mass, with all bands and valleys, is 1.39 mₑ. At the edge's own wavevector, the next band lies 2.94 eV higher. Among the states within 0.1 eV of the edge, that vertical distance falls to about 2.53 eV.", "The gap of these bands, 0.42 eV, is well under HSE06's with spin–orbit coupling, 0.73, so a light band's mass is probably too light.", "The remaining notes are on the crystal's structure and ground state.", "In r²SCAN+rVV10, a gap as narrow as this crystal's is often half the real one, or less."]}, "run_times": {"this_property": ["r²SCAN+rVV10 single point with band energies, 2 runs (10 atoms, 75 k-points): 12 s (bands at 1 k-point) and 16 s (bands at 27 k-points) on 4 vCPUs (AMD EPYC).", "r²SCAN+rVV10 single point with band energies, 5 runs (10 atoms, 75 k-points): from 11 s (bands at 129 k-points) to 21 s (bands at 320 k-points) on 16 vCPUs (AMD EPYC), summing to 77 s.", "BoltzTraP2, band interpolation and Boltzmann transport (10 atoms, 2 bands, 650 irreducible k-points): 17 s on 4 vCPUs (AMD EPYC).", "Together these used 24 vCPU-minutes."]}}